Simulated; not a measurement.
{"formula": "CuGaSeS", "space_group": "I2_12_12_1", "property": "point defect", "of": {"defect": "Ga on Cu's site"}, "method": {"name": "HSE06 supercell at one k-point, with the atoms held where r²SCAN left them after a search in PBEsol, and corrected for its size", "program": "VASP 6.6.1, with our DFT code for the band gap and the permittivities, and pydefect 0.10.1 for the correction", "known_error": "This sort of defect wasn't checked systematically, but donors' levels deeper than 0.1 eV were 0.3 eV from measured ones on average, and anion vacancies' 0.5 eV."}, "notes": ["Charges from +2 to 0 were calculated, in a supercell of 48 atoms whose images lie 10.2 Å apart. There, at one mean-value k-point, away from Γ, VASP relaxed twelve defect structures with PBEsol, and then, with r²SCAN, the best at each charge that the defect held. A relaxation stops, often at its first step in the second functional, once it is predicted to gain under 4 meV more in the first or 8 meV in the second, and that gain is counted. One that runs out of steps may have up to 50 meV left. The size correction (after Kumagai and Oba) uses a static permittivity of 10.4 to 11.2 by axis.", "Only the nearest neighbours are listed, so longer bonds may be left out.", "The remaining notes are on the crystal's structure and ground state.", "r²SCAN puts Cu's and Ag's filled d levels too high, so such a compound's gap is typically 0.6 to 1.1 eV too narrow, and can close."], "caution": "Some of these results are doubtful; see the notes after them.", "structure": {"cell": {"a": 5.437, "b": 5.477, "c": 10.821}, "sites": [["Cu", "4c", 0, 0.25, 0.1101], ["Ga", "4c", 0, 0.25, 0.6216], ["Se", "4a", 0.7593, 0, 0.25], ["S", "4b", 0.25, 0.9949, 0]], "relaxed_in": "r²SCAN", "starting_structure": "a calculated one from the Materials Project"}, "values": {"host_band_gap_eV": 1.74, "stable_charges": [2, 0], "further_charges_may_be_stable": true, "transition_levels": [{"charges": "+2/0", "above_valence_band_eV": 1.23, "below_conduction_band_eV": 0.52}]}, "ground_state": {"method": "r²SCAN", "program": "our DFT code", "energy_above_hull_meV_per_atom": 8, "magnetic_order": "none"}, "notes_on_the_results": {"notes": ["VASP then ran HSE06 on four of the defect's structures and on the perfect cell, with the atoms held. Those are the states that were stable in r²SCAN or might become so, and the hybrid hasn't tested any other charge. The valence-band top is the perfect cell's highest level, moved by r²SCAN's step from its k-point to the true top, and the gap of 1.7 eV is HSE06's by our DFT code.", "As the Fermi level rises through the gap, the defect's charge goes from +2 to 0. (+2/0) lies 1.23 eV above the valence-band top and 0.52 eV below the conduction-band bottom. It takes more than one electron at once, but there the charge +1 lies 0.08 eV higher, so near that a negative U isn't shown. No negative state was found to be stable in the gap.", "Counting from the valence-band top, the study from r²SCAN's energies, in the same gap, has (+2/+1) at 1.22 eV; (+1/0) at 1.25 eV. That study's energy at a charge of +1 isn't plain r²SCAN's, whose self-interaction tends to spread a carrier. The trapped electron's energy is taken from its orbital, as calculated in the same structure without that carrier. Not all of that study's levels are settled.", "At a charge of +2, it has 2 S at 2.32 Å and 2 Se at 2.40 Å, where Cu had 2 S at 2.28 Å and 2 Se at 2.42 Å. At a charge of 0, it has 2 S at 2.50 to 2.59 Å, 1 Se at 2.61 Å, 1 Cu at 2.65 Å and 2 Ga at 2.85 to 3.01 Å, where Cu had 2 S at 2.28 Å and 2 Se at 2.42 Å (of which 1 Se is now 3.49 Å away), and lies 1.3 Å off the site.", "With self-interaction taken out, the study in r²SCAN traps an electron 0.52 eV from the conduction-band bottom, at a charge of +1. Methods can differ by half an eV or more on such a carrier, even on one structure.", "No run was made at a negative charge, since the search stops where PBEsol shows no level of the defect's own for more electrons, so such a state isn't ruled out."]}, "run_times": {"this_property": ["Our DFT code, r²SCAN single point (8 atoms, 72 k-points): 7 s on 4 vCPUs (Intel Xeon 6975P-C).", "Our DFT code, HSE06 single point with band energies (8 atoms, 5×5×5 k-mesh, bands at 1 k-point): 80 s on 16 vCPUs (AMD EPYC).", "Our DFT code, r²SCAN single point with band energies (8 atoms, 128 k-points, bands at 4 k-points): 19 s on 4 vCPUs (AMD EPYC).", "Our DFT code, r²SCAN DFPT Γ-point phonons, permittivity and Born charges with their ground state (8 atoms, 128 k-points, 10×10×10 k-mesh for the density and further k-points of its own for the field's response): 81 s on 16 vCPUs (AMD EPYC).", "pydefect, finite-size charge corrections, 17 runs: 2 to 5 s each on 4 vCPUs, summing to 42 s.", "Its runs, timed or not, include those on the perfect crystal, and the semilocal search for the defect's structures."]}}